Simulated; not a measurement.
{"formula": "Rb2Pm2HfTe6", "space_group": "C2/m", "property": "relaxed structure and formation energy", "method": {"name": "r²SCAN+rVV10", "program": "our DFT code"}, "notes": ["A learned potential took the relaxation's first steps, and DFT finished it. No distortion of lower symmetry was looked for, except any that an order of spins or orbitals brings, so the crystal may be unstable against one.", "The values with spin–orbit coupling rest on a further run, with no atom moved. All the others leave it out. In our tests on six compounds, our DFT code and VASP differed by 0.01 eV per atom on average in the coupling's effect on the formation energy.", "The hull is built from a list of measured and predicted phases of these elements, in the same method. Most of those were relaxed by a learned potential and then loosely by DFT, which in a few left the potential's cell as it was.", "The density takes Pm's mass number as 145.", "A label such as Te1 counts that element's sites, in the structure's order.", "The formation energy is relative to bcc Rb, double hcp Pm, hcp Hf and trigonal Te.", "Our list of phases has no other structure of this formula, so none was compared.", "Pm is calculated as trivalent, with its 4f electrons held in the core, so their moment and levels are left out. Its PAW file is pslibrary's, regenerated with an added f projector that was set by agreement with VASP.", "Holding 4f in the core leaves false steps in formation energy from one lanthanide to the next. The energy above the hull mostly cancels these steps. A frozen 4f shell overstates the lanthanides' contraction. In our r²SCAN tests against measured cells, insulators' volumes were typically 2% too large with Pr or Nd and 1 to 2% too small with Dy to Tm, against 0.5% too large with Y, La or Lu.", "Promethium has no stable isotope, so this crystal is radioactive.", "Without spin–orbit coupling, a narrow gap in r²SCAN+rVV10 of a compound of Sb, Te, Hg or Tl can be too wide as well as too narrow.", "With spin–orbit coupling a gap in r²SCAN+rVV10 is usually too narrow, so it needn't be nearer the real one than the gap without.", "Its values with spin–orbit coupling are our DFT code's without it, plus the changes that VASP finds in r²SCAN, since our DFT code can't add it with our PAW files that hold 4f electrons in the core."], "values": {"formation_energy_eV_per_atom": -1.445, "energy_above_hull_meV_per_atom": 38, "band_gap_eV": 1.15, "gap_is_direct": false, "least_direct_gap_eV": 1.73, "density_g_per_cm3": 5.43, "volume_Å3_per_atom": 39.09, "magnetic_order_without_4f_moments": "none", "formation_energy_with_spin_orbit_eV_per_atom": -1.431, "band_gap_with_spin_orbit_eV": 0.85, "least_direct_gap_with_spin_orbit_eV": 1.36, "dimensions_of_bonding": 3, "is_polar": false, "nearest_neighbours_Å": {"Hf–Te": 2.92, "Pm–Te": 3.14, "Rb–Te": 3.6}, "neighbours": {"Rb": "6 Te (2 at 3.60, 2 at 3.62 and 2 at 3.64 Å)", "Pm": "6 Te (4 at 3.14 and 2 at 3.15 Å) [PmTe₆ octahedron, angles 83 to 93°]", "Hf": "6 Te (4 at 2.92 and 2 at 2.93 Å) [HfTe₆ octahedron]", "Te1": "1 Hf at 2.93 Å, 2 Pm at 3.14 Å and 2 Rb at 3.60 Å", "Te2": "1 Hf at 2.92 Å, 2 Pm at 3.14 and 3.15 Å and 2 Rb at 3.62 and 3.64 Å"}, "lowest_mixture_of_other_formulas": [{"formula": "RbPmTe2", "space_group": "R-3m", "share_of_atoms": 0.727, "formation_energy_eV_per_atom": -1.67, "structure_is_by_analogy": true}, {"formula": "HfTe2", "space_group": "P-3m1", "share_of_atoms": 0.273, "formation_energy_eV_per_atom": -0.981, "structure_is_from": "the Materials Project"}], "energy_above_that_mixture_meV_per_atom": 38}, "structure": {"cell": {"a": 7.63, "b": 13.132, "c": 8.997, "beta": 107.45}, "sites": [["Rb", "4g", 0, 0.1742, 0], ["Pm", "4h", 0, 0.3323, 0.5], ["Hf", "2c", 0, 0, 0.5], ["Te", "4i", 0.2411, 0, 0.3009], ["Te", "8j", 0.2285, 0.1539, 0.7016]], "relaxed_in": "r²SCAN+rVV10", "before_relaxation": {"source": "a calculated one from the Alexandria database", "space_group": "C2/m", "cell": {"a": 7.696, "b": 13.218, "c": 9.174, "beta": 107.15}, "sites": [["Rb", "4g", 0, 0.1731, 0], ["Pm", "4h", 0, 0.3323, 0.5], ["Hf", "2c", 0, 0, 0.5], ["Te", "4i", 0.2415, 0, 0.3047], ["Te", "8j", 0.2266, 0.1542, 0.6978]]}}, "notes_on_the_results": {"notes": ["Through its 6 Te, Pm shares edges with 3 Pm and 3 Hf. Through its 6 Te, Hf shares edges with 6 Pm. That count leaves out Rb.", "No moments survive from a start with parallel spins.", "The band gap is indirect, from Γ to the zone-boundary point k = (0, 1, 0). The least direct gap lies at the zone-boundary point k = (0, 1, 0). Here k is in the reciprocal axes of the conventional cell.", "In VASP's r²SCAN, the gap with spin–orbit coupling is 0.88 eV, against 1.17 eV without it. Its band edges weren't searched for again with spin–orbit coupling, so its gap with that may be too wide."], "on_the_method": {"known_error": "On compounds with a large volume per atom in our tests, it missed measured formation enthalpies by 0.06 eV per atom and volumes by 1.7% on average. Its competing phases and elements may have used any of our builds. Put on one zero, their energies agreed within 0.13 meV per atom in nine of ten, but about one magnetic run in fifty ended in another state."}}, "run_times": {"relaxation_and_ground_state": ["The learned potential PET-OMat, first guess at the structure, which DFT may not use (11 atoms): 11 s on 4 vCPUs (AMD EPYC).", "Our DFT code, r²SCAN+rVV10 single point (11 atoms, 3×3×3 k-mesh, spin-polarised): 12 s on 4 vCPUs (AMD EPYC).", "Our DFT code, r²SCAN+rVV10 relaxation, 2 runs (11 atoms): 17 s (3×3×3 k-mesh, 7 steps) and 17 s (100 k-points, 2 steps) on 16 vCPUs (Intel Xeon).", "Our DFT code, r²SCAN+rVV10 single point with band energies, 2 runs (11 atoms, 3×3×3 k-mesh): 11 s (bands at 46 k-points) and 18 s (bands at 77 k-points) on 16 vCPUs (Intel Xeon)."]}}